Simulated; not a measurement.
{"formula": "MgRuGa5", "space_group": "P4/mmm", "property": "Bader charges", "method": {"name": "r²SCAN, with Bader's analysis of the density", "program": "our DFT code", "known_error": "In our tests on over 100 crystals, our DFT code's and VASP's mean charges of an element differed by 0.01 e in the median, and by about 0.3 e at most, in perchlorates, where our DFT code's match a calculation with all the electrons."}, "notes": ["Sites are numbered by element in the order of the structure's list, and are given only where an element's atoms differ by 0.05 e or more.", "A Bader charge is not an oxidation state: in a salt it's usually smaller, and in an alloy it also counts how the atoms share the space.", "Our own script averages the atoms' charges, and gives any maximum of the density on a bond between two like atoms of a non-metal or metalloid to those atoms.", "Electrons between the atoms, as in an electride, count as an atom's unless the density has a maximum there."], "structure": {"cell": {"a": 4.487, "c": 5.854}, "sites": [["Mg", "1a", 0, 0, 0], ["Ru", "1b", 0, 0, 0.5], ["Ga", "1c", 0.5, 0.5, 0], ["Ga", "4i", 0, 0.5, 0.2839]], "relaxed_in": "r²SCAN", "starting_structure": "a calculated one from the Alexandria database"}, "values": {"mean_charges_e": {"Mg": 1.63, "Ru": -1.03, "Ga": -0.12}, "charges_of_unlike_sites_e": {"Ga1": -0.38, "Ga2": -0.05}, "mean_basin_volumes_Å3": {"Mg": 5.6, "Ru": 20.5, "Ga": 18.4}}, "ground_state": {"method": "r²SCAN", "program": "our DFT code", "energy_above_hull_meV_per_atom": 108, "magnetic_order": "none"}, "run_times": {"this_property": ["Our DFT code, r²SCAN single point with Bader charges (7 atoms, 768 k-points): 27 s on 4 vCPUs (AMD EPYC)."]}}